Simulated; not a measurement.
{"formula": "MnSe", "space_group": "F-43m", "property": "surface energy and band edges", "of": {"face": "(3 3 1)", "terminations": ["Mn, with Se at 0.33 Å beneath it as cut", "Se, with Mn at 0.33 Å beneath it as cut"]}, "method": {"name": "r²SCAN on a slab", "program": "dft"}, "notes": ["The cut breaks 8.1 Mn–Se (2.53 Å) bonds per nm², for the two new faces together.", "The slab's two sides differ, so its energy and stress are their means, and any pair of numbers is in the order of the terminations.", "The slab is bare and stoichiometric. A learned potential (PET-OMat) chose its cut.", "The remaining notes are on the crystal's structure and ground state.", "r²SCAN can choose the wrong magnetic order, or give one to a crystal that really has none."], "caution": "Some of these results are doubtful; see the notes after them.", "structure": {"cell": {"a": 5.841}, "sites": [["Mn", "4a", 0, 0, 0], ["Se", "4c", 0.25, 0.25, 0.25]], "relaxed_in": "r²SCAN", "starting_structure": "a measured one from the Crystallography Open Database", "slab": {"atoms": 96, "thickness_A": 16.1, "surface_cell": {"a": 8.24, "b": 18.07, "gamma": 90.0}}}, "values": {"mean_surface_energy_J_per_m2": null, "ionisation_energy_eV": null, "electron_affinity_eV": null}, "ground_state": {"method": "r²SCAN", "program": "dft", "energy_above_hull_meV_per_atom": 0, "magnetic_order": "antiferromagnetic"}, "notes_on_the_results": {"notes": ["As cut, the slab has an electric field inside, from a polar cut or from charge that passes between its sides, and it wasn't relaxed. Another termination of this face needn't have one. Such a field tilts a slab's levels, and makes its energy depend on its thickness. So its figures are unreliable, and none is given as a value.", "The remaining notes are on the crystal's structure and ground state.", "In its magnetic order, a distortion strains the crystal by up to 0.4%, which is averaged out in the structure that is given.", "Without a U, the gap in r²SCAN of a compound with moments on an open d shell can be several times too narrow."], "on_the_method": {"known_error": "None applies, since it gives no value."}}, "run_times": {"this_property": ["The learned potential PET-OMat, first guess at the structure, which DFT may not use (8 atoms): 10 s on 4 vCPUs (AMD EPYC).", "The learned potential PET-OMat, screening and relaxations of candidate slabs, 4 runs (at most 96 atoms): from 35 s (1 face) to 2.0 min (7 faces) on 16 vCPUs, summing to 4.7 min.", "r²SCAN relaxation in a fixed cell, 4 runs (9 k-points, spin-polarised, cell with vacuum): from 21 s (24 atoms, 4 steps) to 40 s (32 atoms, 4 steps) on 16 vCPUs (AMD EPYC), summing to 2.1 min.", "r²SCAN single point, 14 runs (spin-polarised): from 11 s (8 atoms, 108 k-points) to 13 min (96 atoms, 21 k-points, cell with vacuum) on 16 vCPUs (AMD EPYC), summing to 39 min.", "r²SCAN single point, 4 runs (spin-polarised): from 16 s (8 atoms, 54 k-points) to 24 s (24 atoms, 4 k-points, cell with vacuum) on 4 vCPUs (AMD EPYC), summing to 83 s.", "r²SCAN single point with band energies, 2 runs (spin-polarised, cell with vacuum): 68 s (40 atoms, 9 k-points, bands at 20 k-points) and 2.0 min (32 atoms, 16 k-points, bands at 38 k-points) on 16 vCPUs (AMD EPYC).", "r²SCAN single point with band energies (8 atoms, 32 k-points, bands at 1 k-point, spin-polarised): 8 s on 4 vCPUs (AMD EPYC).", "HSE06 single point with band energies (8 atoms, 32 k-points, bands at 3 k-points, spin-polarised): 40 s on 16 vCPUs (AMD EPYC).", "HSE06 single point, 2 runs (24 atoms, spin-polarised, cell with vacuum): 56 s (4 k-points) and 90 s (9 k-points) on 16 vCPUs (AMD EPYC).", "Together these used 14 vCPU-hours.", "These runs were for 5 cuts of its faces together."]}}